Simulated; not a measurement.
{"formula": "Eu2ScNbO7", "space_group": "Imma", "property": "relaxed structure and formation energy", "method": {"name": "r²SCAN", "program": "dft", "known_error": "On oxides and halides in our tests, it missed measured formation enthalpies by 0.07 eV per atom and volumes by 1% on average. Its competing phases and elements may have used any of our builds. Put on one zero, their energies agreed within 0.13 meV per atom in nine of ten, but about one magnetic run in fifty ended in another state."}, "notes": ["A learned potential took the relaxation's first steps, and DFT finished it. No distortion of lower symmetry was looked for, except any that an order of spins or orbitals brings, so the crystal may be unstable against one.", "The hull is built from a list of measured and predicted phases of these elements, in the same method. Most of those were relaxed by a learned potential and then loosely by DFT, which in a few left the potential's cell as it was.", "In our tests the cohesive energies of 22 transition metals missed by 0.4 eV per atom on average, and a compound carries its elements' errors in proportion.", "A label such as Eu1 counts that element's sites, in the structure's order.", "r²SCAN puts Eu's filled 4f levels too high, which narrows the gap of a compound of divalent Eu or closes it, and its volume can be 5% too small. It also binds trivalent Eu too weakly, by about 0.6 eV for each Eu atom beyond its usual error, in our test against measurement.", "Beside the open 4f shell of trivalent Ce, Eu or Yb, the gap in r²SCAN usually opens at the 4f levels, and was 4 to 8 times too narrow in our tests on five oxides.", "r²SCAN can choose the wrong magnetic order, or give one to a crystal that really has none."], "caution": "Some of these results are doubtful; see the notes after them.", "structure": {"cell": {"a": 7.321, "b": 7.473, "c": 10.441}, "sites": [["Eu", "4a", 0, 0, 0], ["Eu", "4c", 0.25, 0.25, 0.25], ["Sc", "4d", 0.25, 0.25, 0.75], ["Nb", "4b", 0, 0, 0.5], ["O", "4e", 0, 0.25, 0.1295], ["O", "4e", 0, 0.25, 0.4325], ["O", "4e", 0, 0.25, 0.8487], ["O", "16j", 0.199, 0.0338, 0.625]], "relaxed_in": "r²SCAN", "before_relaxation": {"source": "a calculated one from the Alexandria database", "space_group": "Imma", "cell": {"a": 7.426, "b": 7.562, "c": 10.591}, "sites": [["Eu", "4a", 0, 0, 0], ["Eu", "4c", 0.25, 0.25, 0.25], ["Sc", "4d", 0.25, 0.25, 0.75], ["Nb", "4b", 0, 0, 0.5], ["O", "4e", 0, 0.25, 0.1285], ["O", "4e", 0, 0.25, 0.4322], ["O", "4e", 0, 0.25, 0.8474], ["O", "16j", 0.1986, 0.0372, 0.6252]]}}, "values": {"formation_energy_eV_per_atom": -3.321, "energy_above_hull_meV_per_atom": 7, "cohesive_energy_eV_per_atom": 6.48, "band_gap_eV": 0.2, "gap_is_direct": true, "least_direct_gap_eV": 0.2, "density_g_per_cm3": 6.44, "volume_Å3_per_atom": 12.98, "magnetic_order": "ferromagnetic", "kind_of_order_is_decided_in_this_method": true, "net_moment_μB_per_formula_unit": 12.0, "dimensions_of_bonding": 3, "is_polar": false, "nearest_neighbours_Å": {"Nb–O": 1.97, "Sc–O": 2.1, "Eu–O": 2.22}, "neighbours": {"Eu1": "8 O (2 at 2.31, 2 at 2.45 and 4 at 2.57 Å) [distorted EuO₈ cube]", "Eu2": "8 O (2 at 2.22, 4 at 2.52 and 2 at 2.64 Å, the nearest two 180° apart)", "Sc": "6 O (2 at 2.10 and 4 at 2.11 Å) [ScO₆ octahedron, angles 80 to 100°]", "Nb": "6 O (4 at 1.97 and 2 at 2.00 Å) [NbO₆ octahedron, angles 83 to 97°]", "O1": "4 Eu (2 at 2.22 and 2 at 2.31 Å)", "O2": "2 Nb at 2.00 Å (139° apart) and 2 Eu at 2.64 Å", "O3": "2 Sc at 2.10 Å (121° apart) and 2 Eu at 2.45 Å", "O4": "1 Nb at 1.97 Å, 1 Sc at 2.11 Å (Nb–O–Sc 130°) and 2 Eu at 2.52 and 2.57 Å"}, "shortest_distances_of_other_pairs_Å": {"Eu–Eu": 3.66, "Eu–Nb": 3.66, "Sc–Sc": 3.66, "Eu–Sc": 3.7, "Sc–Nb": 3.7, "Nb–Nb": 3.74}, "lowest_mixture_of_other_formulas": [{"formula": "Eu3NbO7", "space_group": "Cmcm", "share_of_atoms": 0.5, "formation_energy_eV_per_atom": -3.18, "structure_is_from": "the Materials Project"}, {"formula": "EuNbO4", "space_group": "C2/c", "share_of_atoms": 0.273, "formation_energy_eV_per_atom": -3.158, "structure_is_from": "the Materials Project"}, {"formula": "Sc2O3", "space_group": "Ia-3", "share_of_atoms": 0.227, "formation_energy_eV_per_atom": -3.857, "structure_is_from": "the Materials Project"}], "energy_above_that_mixture_meV_per_atom": 7}, "notes_on_the_results": {"notes": ["Through its 8 O, Eu1 shares edges with 6 Eu, 4 Sc and 2 Nb. Through its 8 O, Eu2 shares edges with 6 Eu, 2 Sc and 4 Nb. Through its 6 O, Sc shares edges with 6 Eu, and corners with 2 Sc (Sc–O–Sc 121°) and 4 Nb. Through its 6 O, Nb shares edges with 6 Eu, and corners with 4 Sc and 2 Nb (Nb–O–Nb 139°).", "The formation energy is relative to distorted bcc Eu (antiferromagnetic in r²SCAN), hcp Sc (ferromagnetic in r²SCAN, unlike the real metal; the moments lower that metal by about 40 meV per Sc atom), bcc Nb and O₂ molecules.", "No other structure of this formula was found to lie lower.", "Its Eu has a moment of about 6 μB, which marks it as trivalent, or nearly so. The real trivalent ion has no moment in its ground state, since its orbital moment, which is left out here, cancels its spin. r²SCAN also puts its one empty majority-spin 4f level at or just above the Fermi level, which closes any real gap or makes it far too narrow.", "The band gap is direct, at Γ. Both edges of the gap belong to the majority spin."]}, "run_times": {"relaxation_and_ground_state": ["The learned potential PET-OMat, first guess at the structure, which DFT may not use (22 atoms): 14 s on 4 vCPUs (AMD EPYC).", "r²SCAN single point, 5 runs (22 atoms, spin-polarised): from 23 s (48 k-points, light settings) to 33 s (4×4×4 k-mesh, light settings) on 4 vCPUs (Intel Xeon), summing to 2.4 min.", "r²SCAN single point, 15 runs (spin-polarised): from 11 s (22 atoms, 48 k-points, light settings) to 1.7 min (44 atoms, 80 k-points) on 16 vCPUs (Intel Xeon), summing to 8.4 min.", "r²SCAN relaxation (22 atoms, 4×4×4 k-mesh, spin-polarised, 5 steps): 31 s on 16 vCPUs (Intel Xeon).", "r²SCAN single point with band energies, 2 runs (22 atoms, 160 k-points, spin-polarised): 32 s (bands at 4 k-points) and 92 s (bands at 94 k-points) on 16 vCPUs (Intel Xeon).", "Together these used 3.1 vCPU-hours."]}}